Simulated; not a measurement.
{"formula": "Mg2CuIn8", "space_group": "P4/mmm", "property": "optical response and colour of a metal", "method": {"name": "r²SCAN", "program": "dft", "known_error": "In our tests on 21 metals, its reflectance near 633 nm missed the measured one by 4 percentage points in the median, but by 19 to 28 in copper, TiN and AuAl₂, and in an earlier test by 38 in VN."}, "notes": ["The spectrum is that of independent particles, without local fields or spin–orbit coupling. The free electrons' damping isn't calculated, but taken as 0.1 eV. The transitions between bands are smeared by 0.1 eV, and their lifetimes, which would smooth peaks and dips, are left out.", "A reflectance is a flat surface's at normal incidence, and the colour is that of its mirror reflection in daylight. They and ε are means over polarisations. The film is free-standing and has that mean ε, and the sunlight is AM1.5G. The sphere is far smaller than the wavelength, and a value for a range is a mean over photon energy.", "The lowest plasmon is taken as the first energy at which ε₁ rises through zero with an ε₂ under 2, or under 5 if that zero is sharp. The strongest peak of energy loss can lie far higher. Over 8 eV ε₁ often grazes zero, so the plasmon can be many eV wide, and another zero could have counted. Its energy hasn't been tested against measurement."], "structure": {"cell": {"a": 4.518, "c": 12.605}, "sites": [["Mg", "2g", 0, 0, 0.3156], ["Cu", "1a", 0, 0, 0], ["In", "2e", 0, 0.5, 0.5], ["In", "2h", 0.5, 0.5, 0.3067], ["In", "4i", 0, 0.5, 0.126]], "relaxed_in": "r²SCAN", "starting_structure": "a calculated one from the Alexandria database"}, "values": {"unscreened_plasma_energy_of_free_electrons_eV": 7.8, "polarisation_of_plasmon_and_onset": "none, as they are those of the mean ε", "lowest_plasmon_eV": 11.49, "interband_onset_eV": null, "reflectance_percent": {"450 nm": 88, "550 nm": 88, "633 nm": 87, "650 nm": 87}, "permittivity_at_633_nm": {"ε1": -39, "ε2": 20}, "interband_ε2": {"0.5 eV": 159, "0.75 eV": 99, "1 eV": 52, "1.25 eV": 41, "1.5 eV": 39, "2 eV": 18, "3 eV": 4.9, "5 eV": 1.6}, "plasmonic_quality_−ε1/ε2_at_633_nm": 2.0, "colour_CIELAB": {"L*": 95, "a*": 0, "b*": 0, "C*": 0}, "sunlight_absorbed_by_an_opaque_piece_percent": 12, "daylight_through_a_10_nm_film_percent": 14, "width_of_hyperbolic_range_eV": 0.0, "absorption_of_a_small_sphere_in_water_um2_per_um3": {"400 to 700 nm": 4.5, "700 to 1350 nm": 1.3}, "mean_interband_ε2_from_800_to_2500_nm": 71}, "ground_state": {"method": "r²SCAN", "program": "dft", "energy_above_hull_meV_per_atom": 44, "magnetic_order": "none"}, "notes_on_the_results": {"notes": ["With the transitions between bands, the lowest plasmon lies at 11.49 eV, where the mean ε₁ rises through zero and ε₂, with the free electrons' part, is 0.18.", "The mean ε₂ of the transitions between bands is already over 1 at 0.3 eV, the lowest energy that is looked at, so no onset is given. A clear window, in which it stays under 1 just above the plasmon, is looked for only where the plasmon lies under 5 eV.", "At 633 nm, depending on the polarisation, it reflects 86% across c and 90% along c, a contrast of 4 points.", "The absorption of a small sphere of it in water has no strong, clear peak between 0.5 and 5 eV, but rises to 117 μm² per μm³ by 5 eV. The sphere's plasmon needs ε₁ near −3.5 and a small ε₂."]}, "run_times": {"this_property": ["r²SCAN single point with independent-particle optics (11 atoms, 256 k-points, 128-point k-mesh for the optics, 149 bands, k·p interpolation between the k-points): 75 s on 4 vCPUs (AMD EPYC)."]}}